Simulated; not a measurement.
{"material": "amorphous La₀.₈Ga₀.₂O₁.₅ on GaN", "family": "amorphous insulators on GaN and silicon carbide", "design": {"channel": "GaN", "host": "La", "guest": "Ga", "share": 0.2, "nitrogen": 0}, "what": "one periodic stack of amorphous La₀.₈Ga₀.₂O₁.₅ and GaN(0001), with two interfaces", "formula": "Ga128La32H18N120O69", "method": "Quenched from the melt with the learned potential PET-MAD, and partly relaxed in r²SCAN with the channel's inner planes held. The barriers use this stack's line-up, HSE06 edges for the channel, and dielectric-dependent PBE0 edges for the vibrating glass. The channel is two mirrored halves, whose backs are capped with hydrogen and face each other across a gap.", "check_against_measurements": {"summary": "Barriers for holes were compared with 18 photoemission values from three groups, mostly of simple oxides on GaN. A change of insulator within one group's values was 0.63 eV off, against 1.03 eV for predicting no change, but among the metal oxides alone it was hardly better than predicting no change. Barriers for electrons failed the same check (1.6 eV off, no better than no change), and oxynitrides, the interface's own dipole and the other properties are unchecked.", "properties": {"barrier for holes": {"bar": "missed, with an error in a change of 0.63 eV, where 0.5 was allowed and predicting no change gives 1.03", "least_change_taken_as_resolved": "0.65 eV"}}, "failed": {"barrier for electrons": "an error in a change of 1.63 eV, against a bar of 0.50 and 1.60 for predicting no change"}}, "known_limit": "Against 12 measured cases on GaN and SiC, ten of this method's conduction edges were within about 0.8 eV, as often high as low. MgO's was about 3 eV too low, and that of an oxide of Al and Ti 1.5 eV too high. So a change in the barrier for electrons between insulators was no better than predicting none.", "caveats": ["By our own rule, a cell is partly crystallised if its cations' strongest Bragg peak is over half a perfect crystal's. Glassy ones have 0.15 to 0.4 of it, and some lie between.", "The hybrid's gaps of these glasses can miss those of real films by about 2 eV either way. Silica's is 9.9 eV against a measured 8.9 (Afanas'ev and Stesmans, 2000), and MgO's barriers on GaN are 2.3 eV for holes and 0.1 for electrons, against a measured 1.2 and 2.8 (Supardan and colleagues, 2019)."], "against_photoemission": "This very pair wasn't compared. In the check's La₂O₃ on GaN, the barrier for holes is 0.97 eV below one group's measured value. This design may miss by another amount.", "quench_ps": 13.8, "partly_crystallised": false, "strongest_bragg_peak_of_the_cations": 0.366, "barriers_ev": {"electrons": 1.984, "holes": 0.032}, "r2scan_gap_at_one_k_point_ev": 1.957, "largest_force_left_ev_angstrom": 0.066, "structure_from_learned_potential": {"lattice_angstrom": [[9.567, 5.524, 0.0], [-9.567, 5.524, 0.0], [0.0, 0.0, 47.297]], "sites_fractional": [["Ga", 0.0169, 0.503, 0.5948], ["Ga", 0.1818, 0.8393, 0.5927], ["Ga", 0.0024, 0.0031, 0.5947], ["Ga", 0.1662, 0.3335, 0.5843], ["Ga", 0.3348, 0.6661, 0.5823], ["Ga", 0.3416, 0.169, 0.5925], ["Ga", 0.4936, 0.4934, 0.5952], ["Ga", 0.6751, 0.8252, 0.591], ["Ga", 0.5084, 0.9971, 0.5954], ["Ga", 0.6721, 0.3339, 0.5978], ["Ga", 0.842, 0.6626, 0.5948], ["Ga", 0.836, 0.1701, 0.595], ["N", 0.17, 0.6701, 0.5774], ["N", 0.3458, 0.0047, 0.5794], ["N", 0.171, 0.1676, 0.5796], ["N", 0.3346, 0.4987, 0.5774], ["N", 0.5067, 0.831, 0.5795], ["N", 0.5073, 0.336, 0.5806], ["N", 0.6684, 0.6535, 0.5796], ["N", 0.8375, 0.0026, 0.58], ["N", 0.6687, 0.1669, 0.5812], ["N", 0.843, 0.4955, 0.5816], ["N", 0.008, 0.8372, 0.5815], ["N", 0.0001, 0.3323, 0.5783], ["Ga", 0.1634, 0.6667, 0.5365], ["Ga", 0.3356, 0.0007, 0.5383], ["Ga", 0.1669, 0.1639, 0.5374], ["Ga", 0.3356, 0.4991, 0.5356], ["Ga", 0.504, 0.8372, 0.5371], ["Ga", 0.5025, 0.3342, 0.5392], ["Ga", 0.6672, 0.6638, 0.5385], ["Ga", 0.8348, 0.0017, 0.5386], ["Ga", 0.6668, 0.1678, 0.5396], ["Ga", 0.8333, 0.4984, 0.5397], ["Ga", 0.0001, 0.8334, 0.5392], ["Ga", 0.997, 0.333, 0.5372], ["N", 0.0, 0.5, 0.5248], ["N", 0.1667, 0.8333, 0.5248], ["N", 0.0, 0.0, 0.5248], ["N", 0.1667, 0.3333, 0.5248], ["N", 0.3333, 0.6667, 0.5248], ["N", 0.3333, 0.1667, 0.5248], ["N", 0.5, 0.5, 0.5248], ["N", 0.6667, 0.8333, 0.5248], ["N", 0.5, 0.0, 0.5248], ["N", 0.6667, 0.3333, 0.5248], ["N", 0.8333, 0.6667, 0.5248], ["N", 0.8333, 0.1667, 0.5248], ["Ga", 0.0, 0.5, 0.4834], ["Ga", 0.1667, 0.8333, 0.4834], ["Ga", 0.0, 0.0, 0.4834], ["Ga", 0.1667, 0.3333, 0.4834], ["Ga", 0.3333, 0.6667, 0.4834], ["Ga", 0.3333, 0.1667, 0.4834], ["Ga", 0.5, 0.5, 0.4834], ["Ga", 0.6667, 0.8333, 0.4834], ["Ga", 0.5, 0.0, 0.4834], ["Ga", 0.6667, 0.3333, 0.4834], ["Ga", 0.8333, 0.6667, 0.4834], ["Ga", 0.8333, 0.1667, 0.4834], ["N", 0.1667, 0.6667, 0.4699], ["N", 0.3333, 1.0, 0.4699], ["N", 0.1667, 0.1667, 0.4699], ["N", 0.3333, 0.5, 0.4699], ["N", 0.5, 0.8333, 0.4699], ["N", 0.5, 0.3333, 0.4699], ["N", 0.6667, 0.6667, 0.4699], ["N", 0.8333, 1.0, 0.4699], ["N", 0.6667, 0.1667, 0.4699], ["N", 0.8333, 0.5, 0.4699], ["N", 0.0, 0.8333, 0.4699], ["N", 1.0, 0.3333, 0.4699], ["Ga", 0.1667, 0.6667, 0.4285], ["Ga", 0.3333, 1.0, 0.4285], ["Ga", 0.1667, 0.1667, 0.4285], ["Ga", 0.3333, 0.5, 0.4285], ["Ga", 0.5, 0.8333, 0.4285], ["Ga", 0.5, 0.3333, 0.4285], ["Ga", 0.6667, 0.6667, 0.4285], ["Ga", 0.8333, 1.0, 0.4285], ["Ga", 0.6667, 0.1667, 0.4285], ["Ga", 0.8333, 0.5, 0.4285], ["Ga", 0.0, 0.8333, 0.4285], ["Ga", 1.0, 0.3333, 0.4285], ["N", 0.0, 0.5, 0.415], ["N", 0.1667, 0.8333, 0.415], ["N", 0.0, 0.0, 0.415], ["N", 0.1667, 0.3333, 0.415], ["N", 0.3333, 0.6667, 0.415], ["N", 0.3333, 0.1667, 0.415], ["N", 0.5, 0.5, 0.415], ["N", 0.6667, 0.8333, 0.415], ["N", 0.5, 0.0, 0.415], ["N", 0.6667, 0.3333, 0.415], ["N", 0.8333, 0.6667, 0.415], ["N", 0.8333, 0.1667, 0.415], ["Ga", 0.0, 0.5, 0.3736], ["Ga", 0.1667, 0.8333, 0.3736], ["Ga", 0.0, 0.0, 0.3736], ["Ga", 0.1667, 0.3333, 0.3736], ["Ga", 0.3333, 0.6667, 0.3736], ["Ga", 0.3333, 0.1667, 0.3736], ["Ga", 0.5, 0.5, 0.3736], ["Ga", 0.6667, 0.8333, 0.3736], ["Ga", 0.5, 0.0, 0.3736], ["Ga", 0.6667, 0.3333, 0.3736], ["Ga", 0.8333, 0.6667, 0.3736], ["Ga", 0.8333, 0.1667, 0.3736], ["N", 0.1667, 0.6667, 0.36], ["N", 0.3333, 1.0, 0.36], ["N", 0.1667, 0.1667, 0.36], ["N", 0.3333, 0.5, 0.36], ["N", 0.5, 0.8333, 0.36], ["N", 0.5, 0.3333, 0.36], ["N", 0.6667, 0.6667, 0.36], ["N", 0.8333, 1.0, 0.36], ["N", 0.6667, 0.1667, 0.36], ["N", 0.8333, 0.5, 0.36], ["N", 0.0, 0.8333, 0.36], ["N", 1.0, 0.3333, 0.36], ["H", 0.3333, 1.0, 0.3385], ["H", 0.1667, 0.1667, 0.3385], ["H", 0.3333, 0.5, 0.3385], ["H", 0.5, 0.8333, 0.3385], ["H", 0.6667, 0.6667, 0.3385], ["H", 0.6667, 0.1667, 0.3385], ["H", 0.8333, 0.5, 0.3385], ["H", 0.0, 0.8333, 0.3385], ["H", 1.0, 0.3333, 0.3385], ["Ga", 0.0003, 0.4972, 0.9995], ["Ga", 0.174, 0.8305, 0.0004], ["Ga", 0.9963, 0.9867, 0.9994], ["Ga", 0.1665, 0.3307, 0.9988], ["Ga", 0.3349, 0.668, 0.9966], ["Ga", 0.3274, 0.1579, 0.9986], ["Ga", 0.4971, 0.4967, 0.0085], ["Ga", 0.6689, 0.8321, 0.9983], ["Ga", 0.5012, 0.9983, 0.9981], ["Ga", 0.6638, 0.3353, 0.9997], ["Ga", 0.8328, 0.6621, 0.0108], ["Ga", 0.8416, 0.162, 0.0003], ["N", 0.1687, 0.6625, 0.0133], ["N", 0.3366, 0.9991, 0.0136], ["N", 0.1628, 0.1601, 0.0124], ["N", 0.3322, 0.5006, 0.0132], ["N", 0.5016, 0.8323, 0.0122], ["N", 0.4931, 0.3268, 0.0139], ["N", 0.6655, 0.6638, 0.0148], ["N", 0.8338, 0.9921, 0.014], ["N", 0.67, 0.1673, 0.0114], ["N", 0.8323, 0.4945, 0.0149], ["N", 0.0038, 0.8265, 0.0148], ["N", 0.0029, 0.3332, 0.0137], ["Ga", 0.1673, 0.6661, 0.0545], ["Ga", 0.3346, 0.0002, 0.0548], ["Ga", 0.1664, 0.1662, 0.0541], ["Ga", 0.3301, 0.5005, 0.0554], ["Ga", 0.4996, 0.8333, 0.0539], ["Ga", 0.4988, 0.33, 0.0559], ["Ga", 0.6658, 0.6685, 0.0572], ["Ga", 0.8335, 0.9992, 0.0549], ["Ga", 0.667, 0.1656, 0.0539], ["Ga", 0.8338, 0.4963, 0.0564], ["Ga", 0.0038, 0.836, 0.0564], ["Ga", 0.0004, 0.3331, 0.0548], ["N", 0.0, 0.5, 0.0684], ["N", 0.1667, 0.8333, 0.0684], ["N", 0.0, 0.0, 0.0684], ["N", 0.1667, 0.3333, 0.0684], ["N", 0.3333, 0.6667, 0.0684], ["N", 0.3333, 0.1667, 0.0684], ["N", 0.5, 0.5, 0.0684], ["N", 0.6667, 0.8333, 0.0684], ["N", 0.5, 0.0, 0.0684], ["N", 0.6667, 0.3333, 0.0684], ["N", 0.8333, 0.6667, 0.0684], ["N", 0.8333, 0.1667, 0.0684], ["Ga", 0.0, 0.5, 0.1098], ["Ga", 0.1667, 0.8333, 0.1098], ["Ga", 0.0, 0.0, 0.1098], ["Ga", 0.1667, 0.3333, 0.1098], ["Ga", 0.3333, 0.6667, 0.1098], ["Ga", 0.3333, 0.1667, 0.1098], ["Ga", 0.5, 0.5, 0.1098], ["Ga", 0.6667, 0.8333, 0.1098], ["Ga", 0.5, 0.0, 0.1098], ["Ga", 0.6667, 0.3333, 0.1098], ["Ga", 0.8333, 0.6667, 0.1098], ["Ga", 0.8333, 0.1667, 0.1098], ["N", 0.1667, 0.6667, 0.1234], ["N", 0.3333, 1.0, 0.1234], ["N", 0.1667, 0.1667, 0.1234], ["N", 0.3333, 0.5, 0.1234], ["N", 0.5, 0.8333, 0.1234], ["N", 0.5, 0.3333, 0.1234], ["N", 0.6667, 0.6667, 0.1234], ["N", 0.8333, 1.0, 0.1234], ["N", 0.6667, 0.1667, 0.1234], ["N", 0.8333, 0.5, 0.1234], ["N", 0.0, 0.8333, 0.1234], ["N", 1.0, 0.3333, 0.1234], ["Ga", 0.1667, 0.6667, 0.1647], ["Ga", 0.3333, 1.0, 0.1647], ["Ga", 0.1667, 0.1667, 0.1647], ["Ga", 0.3333, 0.5, 0.1647], ["Ga", 0.5, 0.8333, 0.1647], ["Ga", 0.5, 0.3333, 0.1647], ["Ga", 0.6667, 0.6667, 0.1647], ["Ga", 0.8333, 1.0, 0.1647], ["Ga", 0.6667, 0.1667, 0.1647], ["Ga", 0.8333, 0.5, 0.1647], ["Ga", 0.0, 0.8333, 0.1647], ["Ga", 1.0, 0.3333, 0.1647], ["N", 0.0, 0.5, 0.1783], ["N", 0.1667, 0.8333, 0.1783], ["N", 0.0, 0.0, 0.1783], ["N", 0.1667, 0.3333, 0.1783], ["N", 0.3333, 0.6667, 0.1783], ["N", 0.3333, 0.1667, 0.1783], ["N", 0.5, 0.5, 0.1783], ["N", 0.6667, 0.8333, 0.1783], ["N", 0.5, 0.0, 0.1783], ["N", 0.6667, 0.3333, 0.1783], ["N", 0.8333, 0.6667, 0.1783], ["N", 0.8333, 0.1667, 0.1783], ["Ga", 0.0, 0.5, 0.2196], ["Ga", 0.1667, 0.8333, 0.2196], ["Ga", 0.0, 0.0, 0.2196], ["Ga", 0.1667, 0.3333, 0.2196], ["Ga", 0.3333, 0.6667, 0.2196], ["Ga", 0.3333, 0.1667, 0.2196], ["Ga", 0.5, 0.5, 0.2196], ["Ga", 0.6667, 0.8333, 0.2196], ["Ga", 0.5, 0.0, 0.2196], ["Ga", 0.6667, 0.3333, 0.2196], ["Ga", 0.8333, 0.6667, 0.2196], ["Ga", 0.8333, 0.1667, 0.2196], ["N", 0.1667, 0.6667, 0.2332], ["N", 0.3333, 1.0, 0.2332], ["N", 0.1667, 0.1667, 0.2332], ["N", 0.3333, 0.5, 0.2332], ["N", 0.5, 0.8333, 0.2332], ["N", 0.5, 0.3333, 0.2332], ["N", 0.6667, 0.6667, 0.2332], ["N", 0.8333, 1.0, 0.2332], ["N", 0.6667, 0.1667, 0.2332], ["N", 0.8333, 0.5, 0.2332], ["N", 0.0, 0.8333, 0.2332], ["N", 1.0, 0.3333, 0.2332], ["H", 0.3333, 1.0, 0.2547], ["H", 0.1667, 0.1667, 0.2547], ["H", 0.3333, 0.5, 0.2547], ["H", 0.5, 0.8333, 0.2547], ["H", 0.6667, 0.6667, 0.2547], ["H", 0.6667, 0.1667, 0.2547], ["H", 0.8333, 0.5, 0.2547], ["H", 0.0, 0.8333, 0.2547], ["H", 1.0, 0.3333, 0.2547], ["La", 0.8578, 0.1448, 0.8708], ["La", 0.2493, 0.3781, 0.7458], ["O", 0.4303, 0.4625, 0.823], ["La", 0.3719, 0.2068, 0.8022], ["O", 0.9217, 0.3163, 0.9069], ["La", 0.9201, 0.416, 0.6639], ["O", 0.9906, 0.938, 0.962], ["O", 0.9841, 0.5091, 0.9613], ["O", 0.538, 0.9212, 0.7508], ["La", 0.9573, 0.469, 0.7563], ["O", 0.7907, 0.6281, 0.9068], ["O", 0.8919, 0.0491, 0.7878], ["La", 0.5226, 0.1038, 0.8711], ["O", 0.9388, 0.997, 0.892], ["O", 0.6357, 0.5532, 0.7059], ["O", 0.0973, 0.5098, 0.6296], ["O", 0.8304, 0.2296, 0.7465], ["O", 0.758, 0.8047, 0.7487], ["O", 0.4507, 0.5498, 0.9165], ["O", 0.6191, 0.2714, 0.7939], ["O", 0.1427, 0.6717, 0.8179], ["La", 0.7791, 0.98, 0.6576], ["O", 0.2307, 0.0814, 0.6832], ["O", 0.1801, 0.3378, 0.9604], ["La", 0.0563, 0.8427, 0.6568], ["O", 0.3896, 0.1898, 0.8508], ["La", 0.3849, 0.4706, 0.8702], ["O", 0.7016, 0.8027, 0.6277], ["O", 0.1841, 0.836, 0.9614], ["O", 0.8691, 0.6539, 0.6332], ["La", 0.6155, 0.6264, 0.7963], ["La", 0.4678, 0.3583, 0.9317], ["La", 0.1901, 0.2256, 0.6577], ["O", 0.0109, 0.1125, 0.7302], ["La", 0.8056, 0.7737, 0.8696], ["O", 0.8665, 0.1524, 0.9623], ["La", 0.1693, 0.0659, 0.87], ["O", 0.3391, 0.9954, 0.7782], ["O", 0.8525, 0.4736, 0.7112], ["Ga", 0.5493, 0.8384, 0.8401], ["O", 0.5466, 0.7447, 0.674], ["Ga", 0.92, 0.9696, 0.756], ["O", 0.1358, 0.0233, 0.8179], ["Ga", 0.5505, 0.0094, 0.7175], ["O", 0.8031, 0.5426, 0.8361], ["O", 0.3626, 0.2393, 0.7479], ["Ga", 0.7642, 0.3781, 0.8189], ["O", 0.1172, 0.671, 0.6795], ["Ga", 0.2246, 0.699, 0.7114], ["O", 0.4341, 0.4794, 0.6323], ["La", 0.5545, 0.7188, 0.722], ["O", 0.6513, 0.3658, 0.9623], ["La", 0.0386, 0.1254, 0.936], ["O", 0.0393, 0.8161, 0.8595], ["O", 0.4094, 0.8827, 0.8465], ["O", 0.1877, 0.521, 0.7721], ["O", 0.5157, 0.7715, 0.8033], ["Ga", 0.3285, 0.9873, 0.943], ["La", 0.9568, 0.7011, 0.9421], ["La", 0.4709, 0.1251, 0.6594], ["La", 0.2562, 0.0146, 0.734], ["O", 0.0367, 0.8959, 0.7583], ["O", 0.6639, 0.3278, 0.6374], ["Ga", 0.0491, 0.1224, 0.8093], ["La", 0.8326, 0.4676, 0.8836], ["O", 0.5663, 0.7312, 0.8679], ["La", 0.7032, 0.0918, 0.787], ["O", 0.0569, 0.6306, 0.9082], ["O", 0.6692, 0.8007, 0.9611], ["O", 0.0622, 0.2121, 0.8432], ["La", 0.3445, 0.727, 0.6537], ["O", 0.9079, 0.3577, 0.8022], ["O", 0.485, 0.5258, 0.7546], ["O", 0.2504, 0.2541, 0.903], ["O", 0.3826, 0.8779, 0.6973], ["O", 0.2981, 0.5831, 0.7125], ["O", 0.611, 0.3008, 0.9042], ["O", 0.8549, 0.193, 0.6331], ["La", 0.884, 0.7026, 0.7241], ["O", 0.81, 0.7916, 0.8215], ["La", 0.6041, 0.3786, 0.7369], ["O", 0.6957, 0.0188, 0.8357], ["La", 0.9958, 0.7751, 0.8074], ["O", 0.7146, 0.0314, 0.7017], ["O", 0.7476, 0.2781, 0.8528], ["La", 0.1464, 0.4943, 0.9298], ["O", 0.3265, 0.1448, 0.9592], ["O", 0.495, 0.0024, 0.9583], ["O", 0.1858, 0.2741, 0.7896], ["O", 0.5265, 0.1599, 0.7107], ["Ga", 0.8908, 0.1695, 0.7164], ["La", 0.1982, 0.7404, 0.8673], ["O", 0.2316, 0.8414, 0.6299], ["La", 0.5344, 0.7899, 0.9275], ["O", 0.3103, 0.9766, 0.9042], ["La", 0.144, 0.4421, 0.8184], ["O", 0.8077, 0.5635, 0.767], ["O", 0.3331, 0.6668, 0.958], ["O", 0.3317, 0.1722, 0.631], ["O", 0.214, 0.5299, 0.8677], ["O", 0.6526, 0.036, 0.9031], ["O", 0.864, 0.8135, 0.683], ["La", 0.6517, 0.6062, 0.6574], ["O", 0.0205, 0.0299, 0.6341], ["La", 0.3248, 0.7834, 0.7833], ["La", 0.7211, 0.2121, 0.9386], ["O", 0.9982, 0.2735, 0.6861], ["O", 0.5216, 0.9708, 0.6343], ["O", 0.1449, 0.7311, 0.7419]]}, "structure_after_r2scan": {"lattice_angstrom": [[9.567, 5.524, 0.0], [-9.567, 5.524, 0.0], [0.0, 0.0, 47.297]], "sites_fractional": [["Ga", 0.0139, 0.5048, 0.5955], ["Ga", 0.1784, 0.8428, 0.5937], ["Ga", 0.9972, 0.0035, 0.5941], ["Ga", 0.1659, 0.3348, 0.5847], ["Ga", 0.334, 0.6665, 0.584], ["Ga", 0.3359, 0.1721, 0.5936], ["Ga", 0.4921, 0.4967, 0.5951], ["Ga", 0.672, 0.8281, 0.5911], ["Ga", 0.506, 0.0, 0.5958], ["Ga", 0.6674, 0.3325, 0.5982], ["Ga", 0.8358, 0.6616, 0.5956], ["Ga", 0.8358, 0.1716, 0.5951], ["N", 0.1701, 0.6734, 0.5784], ["N", 0.343, 0.0082, 0.5799], ["N", 0.1669, 0.1673, 0.5789], ["N", 0.333, 0.5, 0.5768], ["N", 0.5038, 0.8332, 0.5794], ["N", 0.5039, 0.3371, 0.5808], ["N", 0.6668, 0.6568, 0.5796], ["N", 0.8342, 0.0035, 0.5792], ["N", 0.6677, 0.168, 0.581], ["N", 0.8398, 0.4962, 0.582], ["N", 0.0034, 0.8361, 0.5817], ["N", 0.0007, 0.336, 0.5786], ["Ga", 0.164, 0.6673, 0.5374], ["Ga", 0.3355, 0.0015, 0.539], ["Ga", 0.1667, 0.1642, 0.5375], ["Ga", 0.3353, 0.4997, 0.5358], ["Ga", 0.5032, 0.8369, 0.5376], ["Ga", 0.5021, 0.3342, 0.5396], ["Ga", 0.6672, 0.6642, 0.5389], ["Ga", 0.8342, 0.0017, 0.5386], ["Ga", 0.6666, 0.1678, 0.5399], ["Ga", 0.8329, 0.4984, 0.5402], ["Ga", 0.9995, 0.833, 0.5396], ["Ga", 0.9971, 0.3334, 0.5376], ["N", 0.0, 0.5, 0.5248], ["N", 0.1667, 0.8333, 0.5248], ["N", 0.0, 0.0, 0.5248], ["N", 0.1667, 0.3333, 0.5248], ["N", 0.3333, 0.6667, 0.5248], ["N", 0.3333, 0.1667, 0.5248], ["N", 0.5, 0.5, 0.5248], ["N", 0.6667, 0.8333, 0.5248], ["N", 0.5, 0.0, 0.5248], ["N", 0.6667, 0.3333, 0.5248], ["N", 0.8333, 0.6667, 0.5248], ["N", 0.8333, 0.1667, 0.5248], ["Ga", 0.0, 0.5, 0.4834], ["Ga", 0.1667, 0.8333, 0.4834], ["Ga", 0.0, 0.0, 0.4834], ["Ga", 0.1667, 0.3333, 0.4834], ["Ga", 0.3333, 0.6667, 0.4834], ["Ga", 0.3333, 0.1667, 0.4834], ["Ga", 0.5, 0.5, 0.4834], ["Ga", 0.6667, 0.8333, 0.4834], ["Ga", 0.5, 0.0, 0.4834], ["Ga", 0.6667, 0.3333, 0.4834], ["Ga", 0.8333, 0.6667, 0.4834], ["Ga", 0.8333, 0.1667, 0.4834], ["N", 0.1667, 0.6667, 0.4699], ["N", 0.3333, 1.0, 0.4699], ["N", 0.1667, 0.1667, 0.4699], ["N", 0.3333, 0.5, 0.4699], ["N", 0.5, 0.8333, 0.4699], ["N", 0.5, 0.3333, 0.4699], ["N", 0.6667, 0.6667, 0.4699], ["N", 0.8333, 1.0, 0.4699], ["N", 0.6667, 0.1667, 0.4699], ["N", 0.8333, 0.5, 0.4699], ["N", 0.0, 0.8333, 0.4699], ["N", 1.0, 0.3333, 0.4699], ["Ga", 0.1667, 0.6667, 0.4285], ["Ga", 0.3333, 1.0, 0.4285], ["Ga", 0.1667, 0.1667, 0.4285], ["Ga", 0.3333, 0.5, 0.4285], ["Ga", 0.5, 0.8333, 0.4285], ["Ga", 0.5, 0.3333, 0.4285], ["Ga", 0.6667, 0.6667, 0.4285], ["Ga", 0.8333, 1.0, 0.4285], ["Ga", 0.6667, 0.1667, 0.4285], ["Ga", 0.8333, 0.5, 0.4285], ["Ga", 0.0, 0.8333, 0.4285], ["Ga", 1.0, 0.3333, 0.4285], ["N", 0.0, 0.5, 0.415], ["N", 0.1667, 0.8333, 0.415], ["N", 0.0, 0.0, 0.415], ["N", 0.1667, 0.3333, 0.415], ["N", 0.3333, 0.6667, 0.415], ["N", 0.3333, 0.1667, 0.415], ["N", 0.5, 0.5, 0.415], ["N", 0.6667, 0.8333, 0.415], ["N", 0.5, 0.0, 0.415], ["N", 0.6667, 0.3333, 0.415], ["N", 0.8333, 0.6667, 0.415], ["N", 0.8333, 0.1667, 0.415], ["Ga", 0.0, 0.5, 0.3736], ["Ga", 0.1667, 0.8333, 0.3736], ["Ga", 0.0, 0.0, 0.3736], ["Ga", 0.1667, 0.3333, 0.3736], ["Ga", 0.3333, 0.6667, 0.3736], ["Ga", 0.3333, 0.1667, 0.3736], ["Ga", 0.5, 0.5, 0.3736], ["Ga", 0.6667, 0.8333, 0.3736], ["Ga", 0.5, 0.0, 0.3736], ["Ga", 0.6667, 0.3333, 0.3736], ["Ga", 0.8333, 0.6667, 0.3736], ["Ga", 0.8333, 0.1667, 0.3736], ["N", 0.1667, 0.6667, 0.36], ["N", 0.3333, 1.0, 0.36], ["N", 0.1667, 0.1667, 0.36], ["N", 0.3333, 0.5, 0.36], ["N", 0.5, 0.8333, 0.36], ["N", 0.5, 0.3333, 0.36], ["N", 0.6667, 0.6667, 0.36], ["N", 0.8333, 1.0, 0.36], ["N", 0.6667, 0.1667, 0.36], ["N", 0.8333, 0.5, 0.36], ["N", 0.0, 0.8333, 0.36], ["N", 1.0, 0.3333, 0.36], ["H", 0.3333, 1.0, 0.3385], ["H", 0.1667, 0.1667, 0.3385], ["H", 0.3333, 0.5, 0.3385], ["H", 0.5, 0.8333, 0.3385], ["H", 0.6667, 0.6667, 0.3385], ["H", 0.6667, 0.1667, 0.3385], ["H", 0.8333, 0.5, 0.3385], ["H", 0.0, 0.8333, 0.3385], ["H", 1.0, 0.3333, 0.3385], ["Ga", 0.997, 0.4999, 0.9993], ["Ga", 0.1702, 0.8324, 0.9998], ["Ga", 0.9937, 0.9907, 0.9991], ["Ga", 0.1627, 0.3341, 0.9984], ["Ga", 0.3315, 0.6705, 0.9957], ["Ga", 0.3247, 0.1613, 0.9986], ["Ga", 0.4967, 0.4992, 0.0073], ["Ga", 0.6655, 0.8358, 0.9976], ["Ga", 0.4959, 0.0006, 0.9979], ["Ga", 0.6599, 0.3406, 0.9995], ["Ga", 0.8303, 0.6638, 0.0105], ["Ga", 0.8356, 0.1654, 0.9999], ["N", 0.1663, 0.6653, 0.0133], ["N", 0.3322, 0.001, 0.0137], ["N", 0.1601, 0.1637, 0.0125], ["N", 0.3313, 0.5034, 0.0127], ["N", 0.4982, 0.835, 0.0121], ["N", 0.4894, 0.3287, 0.0146], ["N", 0.6639, 0.6674, 0.0147], ["N", 0.8308, 0.9958, 0.0138], ["N", 0.6649, 0.1706, 0.0115], ["N", 0.8294, 0.4967, 0.0154], ["N", 0.0008, 0.8296, 0.0146], ["N", 0.9988, 0.3352, 0.0138], ["Ga", 0.1671, 0.6665, 0.054], ["Ga", 0.3341, 0.0005, 0.0545], ["Ga", 0.166, 0.1668, 0.0538], ["Ga", 0.33, 0.5008, 0.0547], ["Ga", 0.499, 0.8336, 0.0534], ["Ga", 0.4983, 0.3304, 0.0556], ["Ga", 0.6653, 0.6687, 0.0567], ["Ga", 0.8331, 0.9996, 0.0544], ["Ga", 0.6661, 0.1662, 0.0535], ["Ga", 0.8336, 0.4967, 0.0562], ["Ga", 0.0037, 0.8363, 0.0559], ["Ga", 0.9998, 0.3334, 0.0544], ["N", 0.0, 0.5, 0.0684], ["N", 0.1667, 0.8333, 0.0684], ["N", 0.0, 0.0, 0.0684], ["N", 0.1667, 0.3333, 0.0684], ["N", 0.3333, 0.6667, 0.0684], ["N", 0.3333, 0.1667, 0.0684], ["N", 0.5, 0.5, 0.0684], ["N", 0.6667, 0.8333, 0.0684], ["N", 0.5, 0.0, 0.0684], ["N", 0.6667, 0.3333, 0.0684], ["N", 0.8333, 0.6667, 0.0684], ["N", 0.8333, 0.1667, 0.0684], ["Ga", 0.0, 0.5, 0.1098], ["Ga", 0.1667, 0.8333, 0.1098], ["Ga", 0.0, 0.0, 0.1098], ["Ga", 0.1667, 0.3333, 0.1098], ["Ga", 0.3333, 0.6667, 0.1098], ["Ga", 0.3333, 0.1667, 0.1098], ["Ga", 0.5, 0.5, 0.1098], ["Ga", 0.6667, 0.8333, 0.1098], ["Ga", 0.5, 0.0, 0.1098], ["Ga", 0.6667, 0.3333, 0.1098], ["Ga", 0.8333, 0.6667, 0.1098], ["Ga", 0.8333, 0.1667, 0.1098], ["N", 0.1667, 0.6667, 0.1234], ["N", 0.3333, 1.0, 0.1234], ["N", 0.1667, 0.1667, 0.1234], ["N", 0.3333, 0.5, 0.1234], ["N", 0.5, 0.8333, 0.1234], ["N", 0.5, 0.3333, 0.1234], ["N", 0.6667, 0.6667, 0.1234], ["N", 0.8333, 1.0, 0.1234], ["N", 0.6667, 0.1667, 0.1234], ["N", 0.8333, 0.5, 0.1234], ["N", 0.0, 0.8333, 0.1234], ["N", 1.0, 0.3333, 0.1234], ["Ga", 0.1667, 0.6667, 0.1647], ["Ga", 0.3333, 1.0, 0.1647], ["Ga", 0.1667, 0.1667, 0.1647], ["Ga", 0.3333, 0.5, 0.1647], ["Ga", 0.5, 0.8333, 0.1647], ["Ga", 0.5, 0.3333, 0.1647], ["Ga", 0.6667, 0.6667, 0.1647], ["Ga", 0.8333, 1.0, 0.1647], ["Ga", 0.6667, 0.1667, 0.1647], ["Ga", 0.8333, 0.5, 0.1647], ["Ga", 0.0, 0.8333, 0.1647], ["Ga", 1.0, 0.3333, 0.1647], ["N", 0.0, 0.5, 0.1783], ["N", 0.1667, 0.8333, 0.1783], ["N", 0.0, 0.0, 0.1783], ["N", 0.1667, 0.3333, 0.1783], ["N", 0.3333, 0.6667, 0.1783], ["N", 0.3333, 0.1667, 0.1783], ["N", 0.5, 0.5, 0.1783], ["N", 0.6667, 0.8333, 0.1783], ["N", 0.5, 0.0, 0.1783], ["N", 0.6667, 0.3333, 0.1783], ["N", 0.8333, 0.6667, 0.1783], ["N", 0.8333, 0.1667, 0.1783], ["Ga", 0.0, 0.5, 0.2196], ["Ga", 0.1667, 0.8333, 0.2196], ["Ga", 0.0, 0.0, 0.2196], ["Ga", 0.1667, 0.3333, 0.2196], ["Ga", 0.3333, 0.6667, 0.2196], ["Ga", 0.3333, 0.1667, 0.2196], ["Ga", 0.5, 0.5, 0.2196], ["Ga", 0.6667, 0.8333, 0.2196], ["Ga", 0.5, 0.0, 0.2196], ["Ga", 0.6667, 0.3333, 0.2196], ["Ga", 0.8333, 0.6667, 0.2196], ["Ga", 0.8333, 0.1667, 0.2196], ["N", 0.1667, 0.6667, 0.2332], ["N", 0.3333, 1.0, 0.2332], ["N", 0.1667, 0.1667, 0.2332], ["N", 0.3333, 0.5, 0.2332], ["N", 0.5, 0.8333, 0.2332], ["N", 0.5, 0.3333, 0.2332], ["N", 0.6667, 0.6667, 0.2332], ["N", 0.8333, 1.0, 0.2332], ["N", 0.6667, 0.1667, 0.2332], ["N", 0.8333, 0.5, 0.2332], ["N", 0.0, 0.8333, 0.2332], ["N", 1.0, 0.3333, 0.2332], ["H", 0.3333, 1.0, 0.2547], ["H", 0.1667, 0.1667, 0.2547], ["H", 0.3333, 0.5, 0.2547], ["H", 0.5, 0.8333, 0.2547], ["H", 0.6667, 0.6667, 0.2547], ["H", 0.6667, 0.1667, 0.2547], ["H", 0.8333, 0.5, 0.2547], ["H", 0.0, 0.8333, 0.2547], ["H", 1.0, 0.3333, 0.2547], ["La", 0.8312, 0.1549, 0.8706], ["La", 0.2191, 0.4029, 0.746], ["O", 0.4235, 0.4791, 0.823], ["La", 0.3486, 0.239, 0.8032], ["O", 0.9011, 0.3259, 0.9072], ["La", 0.8965, 0.4407, 0.6653], ["O", 0.9813, 0.9455, 0.9618], ["O", 0.9733, 0.5142, 0.9619], ["O", 0.5086, 0.9452, 0.7513], ["La", 0.9274, 0.4933, 0.7558], ["O", 0.7744, 0.6421, 0.9083], ["O", 0.8643, 0.0805, 0.789], ["La", 0.5011, 0.1226, 0.8699], ["O", 0.9131, 0.01, 0.8921], ["O", 0.6069, 0.5757, 0.7075], ["O", 0.088, 0.5218, 0.631], ["O", 0.786, 0.2523, 0.746], ["O", 0.7297, 0.8346, 0.7491], ["O", 0.4394, 0.5613, 0.9144], ["O", 0.5921, 0.2988, 0.7947], ["O", 0.1138, 0.6927, 0.819], ["La", 0.7471, 0.985, 0.6585], ["O", 0.1889, 0.0802, 0.6835], ["O", 0.1665, 0.3449, 0.9603], ["La", 0.0323, 0.8499, 0.6575], ["O", 0.3673, 0.2156, 0.8522], ["La", 0.3579, 0.4827, 0.8684], ["O", 0.6913, 0.8115, 0.628], ["O", 0.1734, 0.8431, 0.9613], ["O", 0.8481, 0.649, 0.6342], ["La", 0.5956, 0.6536, 0.7957], ["La", 0.4493, 0.3699, 0.9306], ["La", 0.1535, 0.2241, 0.6582], ["O", 0.9772, 0.1409, 0.7311], ["La", 0.7786, 0.7822, 0.8699], ["O", 0.8468, 0.1553, 0.9619], ["La", 0.1439, 0.0847, 0.8695], ["O", 0.3122, 0.0192, 0.7795], ["O", 0.8266, 0.5018, 0.7104], ["Ga", 0.5233, 0.8581, 0.8402], ["O", 0.5215, 0.7553, 0.6735], ["Ga", 0.8906, 0.9995, 0.7572], ["O", 0.1109, 0.052, 0.8184], ["Ga", 0.5228, 0.0341, 0.7183], ["O", 0.7801, 0.5674, 0.8382], ["O", 0.3349, 0.2661, 0.7482], ["Ga", 0.7372, 0.4053, 0.8196], ["O", 0.0923, 0.6857, 0.6797], ["Ga", 0.1988, 0.7266, 0.7121], ["O", 0.4296, 0.4957, 0.631], ["La", 0.5231, 0.7401, 0.7227], ["O", 0.6433, 0.385, 0.9633], ["La", 0.0181, 0.1323, 0.9355], ["O", 0.0169, 0.8374, 0.8602], ["O", 0.3817, 0.9018, 0.8454], ["O", 0.1554, 0.5478, 0.7716], ["O", 0.4869, 0.7894, 0.8037], ["Ga", 0.3167, 0.9945, 0.9429], ["La", 0.9376, 0.7072, 0.943], ["La", 0.4428, 0.1208, 0.6594], ["La", 0.2289, 0.038, 0.7357], ["O", 0.0078, 0.9264, 0.7595], ["O", 0.6511, 0.3201, 0.6372], ["Ga", 0.024, 0.1508, 0.8098], ["La", 0.8143, 0.4832, 0.8841], ["O", 0.5418, 0.7519, 0.868], ["La", 0.6707, 0.1183, 0.7877], ["O", 0.0383, 0.6419, 0.9092], ["O", 0.6553, 0.8015, 0.9606], ["O", 0.0405, 0.239, 0.8442], ["La", 0.3137, 0.7258, 0.6557], ["O", 0.8779, 0.3841, 0.8017], ["O", 0.4526, 0.5544, 0.7552], ["O", 0.225, 0.2693, 0.904], ["O", 0.3588, 0.8991, 0.6971], ["O", 0.2707, 0.6093, 0.7114], ["O", 0.5933, 0.3121, 0.9049], ["O", 0.8601, 0.1943, 0.6328], ["La", 0.8561, 0.7329, 0.7257], ["O", 0.7886, 0.8186, 0.8224], ["La", 0.576, 0.3981, 0.7371], ["O", 0.6621, 0.0415, 0.8359], ["La", 0.976, 0.804, 0.8082], ["O", 0.6835, 0.0587, 0.7004], ["O", 0.7266, 0.2996, 0.8522], ["La", 0.128, 0.5013, 0.9281], ["O", 0.3231, 0.1544, 0.9596], ["O", 0.4827, 0.0066, 0.9586], ["O", 0.1591, 0.3049, 0.7905], ["O", 0.4932, 0.1803, 0.7103], ["Ga", 0.8564, 0.1952, 0.7168], ["La", 0.177, 0.7615, 0.8683], ["O", 0.2196, 0.8588, 0.6314], ["La", 0.521, 0.7986, 0.9264], ["O", 0.2953, 0.9872, 0.9043], ["La", 0.1074, 0.4659, 0.8183], ["O", 0.7808, 0.5911, 0.7676], ["O", 0.3227, 0.6726, 0.9575], ["O", 0.3164, 0.1854, 0.6316], ["O", 0.1909, 0.55, 0.8684], ["O", 0.6285, 0.0473, 0.903], ["O", 0.837, 0.8304, 0.6821], ["La", 0.6327, 0.6199, 0.6589], ["O", 0.0075, 0.0313, 0.6327], ["La", 0.2992, 0.8079, 0.7849], ["La", 0.7008, 0.2196, 0.9382], ["O", 0.973, 0.3069, 0.6885], ["O", 0.5126, 0.9772, 0.6344], ["O", 0.1165, 0.7623, 0.7414]]}, "definitions": "The barrier for holes is the channel's valence edge less the insulator's, and that for electrons is the insulator's conduction edge less the channel's. By our own rule, the glass's valence edge passes over one filled level for every 20 anions, which in oxides usually puts it 0.2 to 0.7 eV under the highest, and with nitrogen can put it further. Its conduction edge passes over up to as many empty levels that are spread over fewer than ten atoms.", "run_times": ["r²SCAN and HSE06 on the channel's crystal (4 atoms): 11 s on 16 vCPUs (Intel Xeon).", "melt, quench and vibrations of the glass with PET-MAD, 6 runs (100 atoms): 1,781 to 2,441 s each on 4 vCPUs (AMD EPYC).", "r²SCAN relaxation of the glass in the DFT code, 6 runs (100 atoms): 227 to 1,000 s each on 16 vCPUs (AMD EPYC, Intel Xeon).", "levels of the glass in the DFT code, once with HSE06 and twice with dielectric-dependent PBE0, 6 runs (100 atoms): 299 to 609 s each on 16 vCPUs (AMD EPYC).", "melt and quench of the insulator on the channel with PET-MAD, 10 runs (277 atoms): 697 to 1,964 s each on 16 vCPUs (AMD EPYC, Intel Xeon).", "r²SCAN relaxation of the stack in the DFT code, 10 runs (367 atoms): 498 to 1,715 s each on 16 vCPUs (AMD EPYC, Intel Xeon)."]}